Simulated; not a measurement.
{"formula": "YSc5", "space_group": "Cm", "property": "orbital make-up of the electronic states", "method": {"name": "r²SCAN, with Löwdin's projections of the states", "program": "our DFT code", "known_error": "In our tests on 61 crystals, our DFT code and VASP agreed within 0.05 eV on a centre and 1 point on a share nine times in ten, but another choice of orbitals often changes a share by 10 to 60% of itself, and typically moves a centre by 0.1 eV, or by 0.3 for an early metal's d and 0.7 for a metal's p."}, "notes": ["Our DFT code projects the states on free atoms' orbitals, made orthogonal by Löwdin's method, and our own script averages over energy, so counts and shares are approximate.", "A shell's centre is the mean energy of the middle 80% of its filled states, over all its element's atoms, and its marks are the means around their 10% and 90% points. Its count includes its share of the bonds, so a formally empty shell has one too.", "Energies are from the Fermi level, and states are counted down to −17 eV. A shell may have gaps between its marks, so its centre is a mean and needn't be a level. Weight in a distant band can pull a mark far out, and the centre too.", "Densities of states are of both spins, and are converged to about 5%, except beside narrow peaks and in dips. Those at the Fermi level are averaged over about 0.1 eV, so beside a steep edge they take in its tail.", "The rest of the states lies in shells that aren't named, such as most elements' outer s, or in no orbital, as between the atoms. Most metals' empty p shells aren't projected on, so their neighbours' counts and shares take in part of that weight.", "The d shells of Y and Sc are wide enough to take in part of the neighbours' states, so their weight in the filled states and at the Fermi level can be too high.", "The remaining notes are on the crystal's structure and ground state.", "r²SCAN can give a metal moments that are too large, or that the real one lacks, and can choose the wrong order."], "caution": "The crystal's structure or ground state is in some doubt; see the notes after the results.", "structure": {"cell": {"a": 12.309, "b": 3.357, "c": 7.935, "beta": 105.12}, "sites": [["Y", "2a", 0, 0, 0], ["Sc", "2a", 0.0523, 0, 0.604], ["Sc", "2a", 0.3282, 0, 0.6571], ["Sc", "2a", 0.3832, 0, 0.2801], ["Sc", "2a", 0.6667, 0, 0.3363], ["Sc", "2a", 0.7236, 0, 0.9374]], "relaxed_in": "r²SCAN", "starting_structure": "a calculated one from the Alexandria database"}, "values": {"filled_shells": {"Y 4d": {"electrons_per_atom": 2.3, "centre_eV": -1.13, "lower_mark_eV": -2.3, "upper_mark_eV": -0.3}, "Sc 3d": {"electrons_per_atom": 1.8, "centre_eV": -0.93, "lower_mark_eV": -2.0, "upper_mark_eV": -0.2}}, "states_at_the_fermi_level_per_eV_per_atom": 0.86, "mean_states_per_eV_per_atom_in_ranges_from_the_fermi_level": {"−1.5 to 0 eV": 1.19, "−0.3 to 0 eV": 0.88, "0 to 0.3 eV": 0.99, "0 to 1.5 eV": 1.71}, "shares_at_the_fermi_level_percent": {"Sc 3d": 75, "Y 4d": 14, "the rest": 11}, "states_at_the_fermi_level_per_eV_per_atom_of_its_element": {"Y 4d": 0.73, "Sc 3d": 0.77}}, "ground_state": {"method": "r²SCAN", "program": "our DFT code", "energy_above_hull_meV_per_atom": 28, "magnetic_order": "ferromagnetic", "kind_of_order_is_decided_in_this_method": false}, "notes_on_the_results": {"notes": ["Within 1.5 eV of the Fermi level the density of states, per eV and atom and averaged over about 0.1 eV, is highest (2.38) at +1.30 eV. Within 1.5 eV of the Fermi level it is lowest (0.83) at the lower end of that range.", "The remaining notes are on the crystal's structure and ground state.", "The magnetic order is undecided, since the lowest states are too close to rank with confidence."]}, "run_times": {"this_property": ["Our DFT code, r²SCAN single point with density of states (6 atoms, 605 k-points, 3,600-point k-mesh for the density of states, spin-polarised): 2.5 min on 16 vCPUs (AMD EPYC)."]}}